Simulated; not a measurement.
{"formula": "LaY", "space_group": "Pmmn", "property": "Bader charges", "method": {"name": "r²SCAN, with Bader's analysis of the density", "program": "our DFT code", "known_error": "In our tests on over 100 crystals, our DFT code's and VASP's mean charges of an element differed by 0.01 e in the median, and by about 0.3 e at most, in perchlorates, where our DFT code's match a calculation with all the electrons."}, "notes": ["Sites are numbered by element in the order of the structure's list, and are given only where an element's atoms differ by 0.05 e or more.", "A Bader charge is not an oxidation state: in a salt it's usually smaller, and in an alloy it also counts how the atoms share the space.", "Our own script averages the atoms' charges, and gives any maximum of the density on a bond between two like atoms of a non-metal or metalloid to those atoms.", "The remaining notes are on the crystal's structure and ground state.", "r²SCAN can give a metal moments that are too large, or that the real one lacks, and can choose the wrong order."], "caution": "Some of these results are doubtful; see the notes after them.", "values": {"mean_charges_e": null}, "structure": {"origin_choice": 2, "cell": {"a": 3.73, "b": 18.036, "c": 6.321}, "sites": [["La", "2a", 0.25, 0.25, 0.2501], ["La", "4e", 0.25, 0.5838, 0.5848], ["Y", "2b", 0.25, 0.75, 0.2503], ["Y", "4e", 0.25, 0.0828, 0.9177]], "relaxed_in": "r²SCAN", "starting_structure": "a calculated one from the Alexandria database"}, "ground_state": {"method": "r²SCAN", "program": "our DFT code", "energy_above_hull_meV_per_atom": 15, "magnetic_order": "ferromagnetic", "kind_of_order_is_decided_in_this_method": false}, "notes_on_the_results": {"notes": ["A run for this analysis departs from the ground state's: a moment differs by 0.18 μB. So one of the two isn't converged, or they are in different states. For that reason its figures, which follow, don't count as the crystal's values.", "Bader charges, in e, as each element's mean: La −0.07 and Y +0.07.", "Where an element's atoms differ, their charges by site are: La1 −0.14, La2 −0.03, Y1 −0.04 and Y2 +0.12.", "The atoms' regions have mean volumes, in Å³, of: La 37.2 and Y 33.6.", "The remaining notes are on the crystal's structure and ground state.", "Another structure of this formula, one from the Materials Project in space group R3m, lies 13 meV per atom below the crystal.", "The magnetic order is undecided, since the lowest states are too close to rank with confidence.", "In its magnetic order, a distortion strains the crystal by up to 0.2%, which is averaged out in the structure that is given."]}, "run_times": {"this_property": ["Our DFT code, r²SCAN single point with Bader charges, 2 runs (24 atoms, 120 k-points, spin-polarised): 11 to 31 min each on 16 vCPUs."]}}